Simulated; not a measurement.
{"formula": "NdPt2B", "space_group": "P6_222", "property": "Bader charges", "method": {"name": "r²SCAN, with Bader's analysis of the density", "program": "our DFT code", "known_error": "In our tests on ten compounds of lanthanides with 4f in the core, our DFT code's charge on the lanthanide was 0.03 to 0.08 e higher than VASP's, and no other element's differed by more."}, "notes": ["A Bader charge is not an oxidation state: in a salt it's usually smaller, and in an alloy it also counts how the atoms share the space.", "Our own script averages the atoms' charges, and gives any maximum of the density on a bond between two like atoms of a non-metal or metalloid to those atoms.", "Electrons between the atoms, as in an electride, count as an atom's unless the density has a maximum there.", "The values leave out spin–orbit coupling.", "The remaining notes are on the crystal's structure and ground state.", "Nd is calculated as trivalent, with its 4f electrons held in the core, so their moment and levels are left out. Its PAW file is pslibrary's, regenerated with an added f projector that was set by agreement with VASP.", "The ground state's values with spin–orbit coupling are our DFT code's without it, plus the changes that VASP finds in r²SCAN, since our DFT code can't add it with our PAW files that hold 4f electrons in the core."], "values": {"mean_charges_e": {"Nd": 1.72, "Pt": -0.98, "B": 0.24}, "mean_basin_volumes_Å3": {"Nd": 17.6, "Pt": 21.9, "B": 7.3}}, "structure": {"cell": {"a": 5.448, "c": 8.009}, "sites": [["Nd", "3c", 0.5, 0, 0], ["Pt", "6i", 0.154, 0.308, 0], ["B", "3d", 0.5, 0, 0.5]], "relaxed_in": "r²SCAN", "starting_structure": "a measured one from the Crystallography Open Database"}, "ground_state": {"method": "r²SCAN", "program": "our DFT code", "energy_above_hull_meV_per_atom": 0, "magnetic_order_without_4f_moments": "none"}, "run_times": {"this_property": ["Our DFT code, r²SCAN single point with Bader charges (12 atoms, 486 k-points): 62 s on 4 vCPUs (AMD EPYC)."]}}